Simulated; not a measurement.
{"formula": "InTe", "space_group": "Fm-3m", "property": "relaxed structure and ground state", "method": {"name": "HSEsol", "program": "dft", "in_general": "The crystal is relaxed with density functional theory in a plane-wave PAW code, using HSEsol, a hybrid of PBEsol with a quarter of exact exchange at short range, with spin. DFT starts from a learned potential's guess (PET-MAD or PET-OMat) where that lies near the starting structure, and from the starting structure too where the guess goes far. A few collinear magnetic orders are tried wherever a moment survives, and the relaxation keeps the starting symmetry unless such an order lowers it. All this is at 0 K, for perfectly ordered crystals, without zero-point energy, spin–orbit coupling, a Hubbard U or long-range dispersion forces. Here r²SCAN relaxes each crystal first and searches its magnetic orders. HSEsol then relaxes it again on a coarser k-mesh, and its energy is corrected to the usual mesh by the change that r²SCAN shows between the two. In HSE06, where we tested it, that leaves an error of about 2 meV per atom in an insulator, and up to 20 in a metal. Where both functionals give a crystal no moments and a gap of over 0.15 eV, and r²SCAN shows that the coarser mesh displaces its structure, that is corrected in the same way.", "caveats": ["HSEsol keeps HSE06's screening length, which HSE06's authors chose partly by its agreement with 13 solids' measured band gaps."]}, "notes": ["HSEsol began from r²SCAN's result, and ran on a coarser k-mesh. Its energy is corrected to the usual mesh by the change that r²SCAN shows between the two, which in a metal leaves it uncertain by 5 to 20 meV per atom."], "values": {"volume_Å3_per_atom": 29.05, "density_g_per_cm3": 6.93, "formation_energy_eV_per_atom": -0.346, "band_gap_eV": 0.0, "magnetic_order": "none"}, "structure": {"cell": {"a": 6.148}, "sites": [["In", "4a", 0, 0, 0], ["Te", "4b", 0.5, 0.5, 0.5]], "relaxed_in": "HSEsol", "starting_structure": "a measured one from the Crystallography Open Database", "before_relaxation": {"space_group": "Fm-3m", "cell": {"a": 6.16}, "sites": [["In", "4a", 0, 0, 0], ["Te", "4b", 0.5, 0.5, 0.5]]}}, "measured": ["Measured at an unlisted temperature: a = 6.160 Å (Science 147, 1569, 1965; COD 1539306). That crystal was made under high pressure. The relaxed volume is 0.6% smaller."], "notes_on_the_results": {"notes": ["Relaxed InTe: space group Fm-3m, 2 atoms in the primitive cell, 29.05 Å³ per atom, 6.93 g/cm³", "Neighbours: In has 6 Te at 3.07 Å [InTe₆ octahedron]. Te has 6 In at 3.07 Å.", "Formation energy: −0.346 eV per atom, from tetragonal In (space group I4/mmm) and trigonal Te (space group P3_121).", "Magnetism: no moments.", "r²SCAN had relaxed the crystal to 30.23 Å³ per atom.", "Band gap (HSEsol): none, so it is a metal."]}, "run_times": {"this_calculation": ["r²SCAN single point, 5 runs (2 atoms): from 3 s (5×5×5 k-mesh, spin-polarised) to 6 s (15×15×15 k-mesh) on 4 vCPUs (AMD EPYC), summing to 22 s.", "r²SCAN relaxation, 3 runs (2 atoms, 4 steps): from 7 s to 10 s (both of those: 12×12×12 k-mesh, spin-polarised) on 4 vCPUs, summing to 24 s.", "HSEsol relaxation (2 atoms, 9×9×9 k-mesh, 4 steps): 67 s on 16 vCPUs (Intel Xeon).", "Together these used 21 vCPU-minutes."]}}